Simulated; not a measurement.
{"formula": "CoNi3Si8", "space_group": "Pm-3m", "property": "surface energy and work function", "of": {"face": "(1 0 0)", "terminations": ["4 Si, with CoNi at 1.33 Å beneath it as cut", "2 Ni, with 4 Si at 1.35 Å beneath it as cut"]}, "method": {"name": "r²SCAN on a slab", "program": "dft", "known_error": "In our r²SCAN tests, work functions were 0.2 eV too low on average and up to 0.7 (37 faces of 16 crystals), and five elements' mean surface energies within 21% of measurement; compounds' are untested."}, "notes": ["The slab has no spin, so any moment that Ni would take up at the face is left out.", "The surface stress is rough: in our test on one face of a metal, it went from 0.8 to 1.9 N/m with the mesh and the thickness.", "The cut breaks 27.9 Ni–Si (2.32 Å) bonds per nm², for the two new faces together.", "The slab's two sides differ, so its energy and stress are their means, and any pair of numbers is in the order of the terminations.", "The slab is bare and stoichiometric. A learned potential (PET-OMat) chose its cut and starting positions, from which r²SCAN relaxed it, with its middle held. A reconstruction may have been missed, and no other thickness was tried."], "structure": {"cell": {"a": 5.351}, "sites": [["Co", "1a", 0, 0, 0], ["Ni", "3c", 0, 0.5, 0.5], ["Si", "8g", 0.2481, 0.2481, 0.2481]], "relaxed_in": "r²SCAN", "starting_structure": "an ordered model of a disordered alloy, made by putting other elements into a structure from the Materials Project or the Crystallography Open Database and relaxing it with the learned potential PET-OMat", "slab": {"atoms": 24, "thickness_A": 10.7, "surface_cell": {"a": 5.35, "b": 5.35, "gamma": 90.0}}}, "values": {"mean_surface_energy_J_per_m2": 2.02, "work_function_eV": [4.87, 4.24], "mean_tensile_surface_stress_averaged_over_directions_N_per_m": 1.4, "outer_atoms_move_out_from_slab_middle_A": [{"Si": 0.02}, {"Ni": -0.09}]}, "ground_state": {"method": "r²SCAN", "program": "dft", "energy_above_hull_meV_per_atom": 0, "magnetic_order": "none"}, "notes_on_the_results": {"notes": ["Another cut of this face gives 1.95 J/m²."]}, "run_times": {"this_property": ["The learned potential PET-OMat, first guess at the structure, which DFT may not use (12 atoms): 8 s on 4 vCPUs (AMD EPYC).", "The learned potential PET-OMat, screening and relaxations of candidate slabs, 3 runs (at most 112 atoms): from 37 s (1 face) to 79 s (8 faces) on 16 vCPUs (Intel Xeon), summing to 2.8 min.", "r²SCAN relaxation in a fixed cell, 4 runs (cell with vacuum): from 15 s (24 atoms, 49 k-points, 5 steps) to 25 s (36 atoms, 35 k-points, 4 steps) on 16 vCPUs (AMD EPYC), summing to 85 s.", "r²SCAN single point, 4 runs (cell with vacuum): from 14 s (24 atoms, 121 k-points) to 39 s (36 atoms, 88 k-points) on 16 vCPUs (AMD EPYC), summing to 89 s.", "r²SCAN single point, 3 runs (12 atoms): from 20 s (1,573 k-points) to 53 s (1,584 k-points) on 4 vCPUs (AMD EPYC), summing to 2.1 min.", "Together these used 99 vCPU-minutes.", "These runs were for 4 cuts of its faces together."]}}